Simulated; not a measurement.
{"formula": "ScZr2Ru4Ga", "space_group": "R-3m", "property": "optical response and colour of a metal", "method": {"name": "r²SCAN", "program": "dft", "known_error": "In our tests on 21 metals, its reflectance near 633 nm missed the measured one by 4 percentage points in the median, but by 19 to 28 in copper, TiN and AuAl₂, and in an earlier test by 38 in VN."}, "notes": ["The spectrum is that of independent particles, without local fields or spin–orbit coupling. The free electrons' damping isn't calculated, but taken as 0.1 eV. The transitions between bands are smeared by 0.1 eV, and their lifetimes, which would smooth peaks and dips, are left out.", "A reflectance is a flat surface's at normal incidence, and the colour is that of its mirror reflection in daylight. They and ε are means over polarisations. The film is free-standing and has that mean ε, and the sunlight is AM1.5G. The sphere is far smaller than the wavelength, and a value for a range is a mean over photon energy. The dip is the lowest clear local minimum from 390 to 750 nm, and its place is only rough.", "The lowest plasmon is taken as the first energy at which ε₁ rises through zero with an ε₂ under 2, or under 5 if that zero is sharp. The strongest peak of energy loss can lie far higher. Over 8 eV ε₁ often grazes zero, so the plasmon can be many eV wide, and another zero could have counted. Its energy hasn't been tested against measurement."], "structure": {"cell": {"a": 4.509, "c": 21.853}, "sites": [["Sc", "3a", 0, 0, 0], ["Zr", "6c", 0, 0, 0.2458], ["Ru", "6c", 0, 0, 0.1247], ["Ru", "6c", 0, 0, 0.3771], ["Ga", "3b", 0, 0, 0.5]], "relaxed_in": "r²SCAN", "starting_structure": "a calculated one from the Alexandria database"}, "values": {"unscreened_plasma_energy_of_free_electrons_eV": 4.07, "least_unscreened_plasma_energy_over_polarisations_eV": 3.99, "polarisation_of_plasmon_and_onset": "none, as they are those of the mean ε", "lowest_plasmon_eV": 13.55, "interband_onset_eV": null, "reflectance_percent": {"450 nm": 49, "550 nm": 48, "633 nm": 42, "650 nm": 42}, "permittivity_at_633_nm": {"ε1": 10, "ε2": 14}, "dip_in_reflectance": {"wavelength_nm": 650, "reflectance_percent": 42}, "interband_ε2": {"0.5 eV": 66, "0.75 eV": 52, "1 eV": 34, "1.25 eV": 25, "1.5 eV": 15, "2 eV": 14, "3 eV": 21, "5 eV": 15}, "colour_CIELAB": {"L*": 74, "a*": -4, "b*": -2, "C*": 4}, "sunlight_absorbed_by_an_opaque_piece_percent": 46, "daylight_through_a_10_nm_film_percent": 23, "width_of_hyperbolic_range_eV": 0.0, "absorption_of_a_small_sphere_in_water_um2_per_um3": {"400 to 700 nm": 9.1, "700 to 1350 nm": 6.5}, "mean_interband_ε2_from_800_to_2500_nm": 37}, "ground_state": {"method": "r²SCAN", "program": "dft", "energy_above_hull_meV_per_atom": 3, "magnetic_order": "none"}, "notes_on_the_results": {"notes": ["The free electrons' plasma energy is 4.07 eV (4.0 across c and 4.2 along c). The mean ε₁ first rises through zero at 1.47 eV, but with an ε₂ of 16 that is too damped to count as a plasmon. The lowest zero that is sharp, or has little loss, is the plasmon at 13.55 eV.", "Up to 8 eV, the mean ε₂ of the transitions between bands has local peaks of 67 at 0.5 eV and 22 at 3.7 eV. It is already over 1 at 0.3 eV, the lowest energy that is looked at, so no onset is given. A clear window, in which it stays under 1 just above the plasmon, is looked for only where the plasmon lies under 5 eV.", "Between 0.5 and 5 eV, a small sphere of it in water absorbs with its most prominent peak at 1.51 eV, where its cross-section for each volume is 9.0 μm² per μm³ and ε is −2.4 + 17i for the polarisation that absorbs most. By 5 eV that cross-section has risen further, to 35. The sphere's plasmon needs ε₁ near −3.5 and a small ε₂.", "From 0.82 eV to 1.09 eV, ε₁ is negative for one polarisation and positive for another, and that is the widest of several such stretches. But to count as hyperbolic it has to be larger in size than ε₂ in both, and no such range is 0.05 eV wide. Within that stretch it comes nearest at 1.00 eV, where ε is −16 + 32i across c and 4.2 + 43i along c."]}, "run_times": {"this_property": ["r²SCAN single point with independent-particle optics (8 atoms, 500 k-points, 131 bands, k·p interpolation between the k-points): 90 s on 4 vCPUs (AMD EPYC)."]}}